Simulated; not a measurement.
{"formula": "Sr2NBr", "space_group": "R-3m", "property": "Seebeck coefficient against doping and temperature", "of": {"carriers": "holes"}, "method": {"name": "Boltzmann equation at a constant relaxation time, on r²SCAN's bands with spin–orbit coupling", "program": "The DFT code and BoltzTraP2 26.3.1", "known_error": "In our only tests with gaps over 1 eV in r²SCAN, on three oxides and TiCoSb, whose gaps reach 2.2 eV, it fell short of all 14 measured coefficients, typically by a third."}, "notes": ["BoltzTraP2 interpolated the bands from 177 k-points that symmetry leaves distinct, and misses further points near the edges by about 1 meV.", "Each mass is that of one parabolic band with as many holes and the same conductivity or Seebeck coefficient.", "The values without an axis are for grains of all orientations side by side.", "While one sign of carrier conducts, the coefficient depends on how the relaxation time changes with energy, and not on its length. The second set of values has scattering in proportion to the density of states, which in doped crystals missed measurements by more, nearly always falling short, and sometimes had the wrong sign.", "Doping only moves the Fermi level in the static crystal's bands, which is crude at 10²¹ per cm³. Phonon drag and polarons are left out, and whether the crystal can be so doped or so heated isn't calculated.", "The remaining notes are on the crystal's structure and ground state.", "The gap in r²SCAN is typically 20 to 30% too narrow, by our tests."], "caution": "Some of these results are doubtful; see the notes after them.", "structure": {"cell": {"a": 3.932, "c": 21.985}, "sites": [["Sr", "6c", 0, 0, 0.2728], ["N", "3a", 0, 0, 0], ["Br", "3b", 0, 0, 0.5]], "relaxed_in": "r²SCAN", "starting_structure": "a measured one from the Crystallography Open Database"}, "values": {"net_doping_per_cm3": [1e+18, 1e+19, 1e+20, 1e+21], "seebeck_coefficient_microvolt_per_K": {"300 K": [869, 671, 474, 282], "600 K": [938, 740, 542, 343], "900 K": [956, 758, 559, 360]}, "seebeck_coefficient_with_scattering_by_density_of_states_microvolt_per_K": {"300 K": [803, 605, 409, 234], "600 K": [950, 752, 554, 360], "900 K": [982, 784, 585, 387]}, "seebeck_coefficient_by_axis_microvolt_per_K": {"a": {"300 K": [878, 680, 482, 290], "600 K": [943, 745, 546, 348], "900 K": [958, 760, 561, 362]}, "c": {"300 K": [803, 604, 406, 210], "600 K": [862, 664, 465, 267], "900 K": [906, 709, 510, 313]}}, "conductivity_over_relaxation_time_1e18_per_ohm_m_s": {"300 K": [0.002, 0.02, 0.2, 1.9], "600 K": [0.0019, 0.019, 0.19, 1.9], "900 K": [0.0019, 0.019, 0.19, 1.9]}, "conductivity_over_relaxation_time_by_axis_1e18_per_ohm_m_s": {"a": {"300 K": [0.0027, 0.027, 0.27, 2.6], "600 K": [0.0026, 0.026, 0.26, 2.6], "900 K": [0.0027, 0.027, 0.27, 2.7]}, "c": {"300 K": [0.00067, 0.0067, 0.066, 0.59], "600 K": [0.00034, 0.0034, 0.034, 0.32], "900 K": [0.00025, 0.0025, 0.025, 0.24]}}, "fermi_level_below_the_valence_band_top_eV": {"300 K": [-0.2, -0.14, -0.08, -0.02], "600 K": [-0.45, -0.33, -0.21, -0.09], "900 K": [-0.71, -0.53, -0.35, -0.17]}, "conductivity_mass_in_electron_masses": {"300 K": [14, 14, 14, 15], "600 K": [15, 15, 15, 15], "900 K": [15, 15, 15, 15]}, "seebeck_mass_in_electron_masses": {"300 K": [18, 18, 18, 19], "600 K": [16, 16, 16, 15], "900 K": [12, 12, 12, 12]}, "highest_power_factor_over_relaxation_time_1e10_W_per_m_K2_s": {"300 K": 15, "600 K": 22, "900 K": 25}, "doping_at_that_power_factor_per_cm3": {"300 K": 1e+21, "600 K": 1e+21, "900 K": 1e+21}, "seebeck_coefficient_at_that_power_factor_microvolt_per_K": {"300 K": 282, "600 K": 343, "900 K": 360}, "gap_of_these_bands_eV": 2.26}, "ground_state": {"method": "r²SCAN", "program": "dft", "energy_above_hull_meV_per_atom": 0, "magnetic_order": "none"}, "notes_on_the_results": {"notes": ["The holes are so heavy that they may hop rather than move in bands, which the calculation assumes.", "The bands have a gap of 2.26 eV, against a gap of 2.28 eV without spin–orbit coupling.", "Within 0.3 eV of their top, the valence bands have maxima at the zone-boundary point k = (0, 0.5, 1) (3 valleys), at the zone-boundary point k = (0, 0.5, 1) (3 valleys, 0.04 eV lower) and at Γ (one valley, 0.22 eV lower). Here k is in the reciprocal axes of the conventional cell. Valleys with a barrier of under 15 meV between them count as one.", "The highest power factor is sought among the dopings of 10¹⁷ to 10²¹ per cm³ that give the coefficient the carriers' own sign, and leave the Fermi level within 0.5 eV of the gap. At 300, 600 and 900 K it is still rising at one of those limits."]}, "run_times": {"this_property": ["r²SCAN+SOC single point with band energies, 2 runs (4 atoms, 108 k-points): 12 s (bands at 50 k-points) and 12 s (bands at 66 k-points) on 4 vCPUs (AMD EPYC).", "r²SCAN+SOC single point with band energies (4 atoms, 108 k-points, bands at 89 k-points): 6 s on 16 vCPUs (AMD EPYC).", "BoltzTraP2, band interpolation and Boltzmann transport (4 atoms, 4 bands, 177 irreducible k-points): 5 s on 4 vCPUs (AMD EPYC).", "BoltzTraP2, band interpolation and search for valleys (4 atoms, 4 bands, 177 irreducible k-points): 3 s on 4 vCPUs (AMD EPYC).", "Together these used 3.7 vCPU-minutes."]}}